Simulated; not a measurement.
{"formula": "MoGe2", "space_group": "Pnma", "property": "Seebeck coefficient against doping and temperature", "of": {"carriers": "electrons"}, "method": {"name": "Boltzmann equation at a constant relaxation time, on HSE06's bands with spin–orbit coupling, as our own script fitted them to its levels and r²SCAN's", "program": "The DFT code and BoltzTraP2 26.3.1", "known_error": "In our tests on five undoped semimetals at 300 K, it had the wrong sign in two, and missed the measured coefficients by 8 to 79 μV/K, while it gave another, Fe₂VAl, a false gap of about 1 eV. In later tests with the DFT code on ScAs and WSi₂, whose bands overlap by over 1 eV, it had the right signs, and missed their small coefficients by up to 7 μV/K. Our only test on a doped crystal whose bands overlap by over 0.1 eV in r²SCAN was Cu₃SbSe₄, which is really a semiconductor, and there it missed measured coefficients by up to 370 μV/K."}, "notes": ["BoltzTraP2 interpolated the bands from 638 k-points that symmetry leaves distinct, and misses further points near the edges by about 2 meV.", "Each mass is that of one parabolic band with as many electrons and the same conductivity or Seebeck coefficient. Those are of the electrons alone, and count the undoped crystal's own among them.", "The values without an axis are for grains of all orientations side by side.", "While one sign of carrier conducts, the coefficient depends on how the relaxation time changes with energy, and not on its length. The second set of values has scattering in proportion to the density of states, which in doped crystals missed measurements by more, nearly always falling short, and sometimes had the wrong sign. Among undoped semimetals it had the measured sign in CoSi, NbP, NbAs, TaAs and ScAs, but on r²SCAN's bands not in Fe₂VAl.", "Doping only moves the Fermi level in the static crystal's bands, which is crude at 10²¹ per cm³. Phonon drag and polarons are left out, and whether the crystal can be so doped or so heated isn't calculated."], "caution": "Some of these results are doubtful; see the notes after them.", "structure": {"cell": {"a": 6.349, "b": 3.462, "c": 8.575}, "sites": [["Mo", "4c", 0.2498, 0.25, 0.1711], ["Ge", "4c", 0.0632, 0.25, 0.8685], ["Ge", "4c", 0.1352, 0.25, 0.4597]], "relaxed_in": "r²SCAN", "starting_structure": "a measured one from the Crystallography Open Database"}, "values": {"net_doping_per_cm3": [1e+18, 1e+19, 1e+20, 1e+21], "seebeck_coefficient_microvolt_per_K": {"300 K": [3, 2, -4, -18], "600 K": [1, 0, -12, -38], "900 K": [-7, -8, -21, -56]}, "seebeck_coefficient_with_scattering_by_density_of_states_microvolt_per_K": {"300 K": [-20, -20, -22, -5], "600 K": [-37, -37, -36, -15], "900 K": [-49, -49, -48, -24]}, "seebeck_coefficient_by_axis_microvolt_per_K": {"a": {"300 K": [-31, -31, -31, -13], "600 K": [-46, -47, -52, -30], "900 K": [-52, -53, -60, -47]}, "b": {"300 K": [39, 38, 25, -20], "600 K": [67, 66, 50, -39], "900 K": [81, 79, 65, -52]}, "c": {"300 K": [6, 7, 6, -23], "600 K": [-5, -6, -11, -46], "900 K": [-32, -32, -40, -66]}}, "conductivity_over_relaxation_time_1e18_per_ohm_m_s": {"300 K": [22, 22, 22, 60], "600 K": [24, 24, 24, 59], "900 K": [27, 27, 28, 58]}, "conductivity_over_relaxation_time_by_axis_1e18_per_ohm_m_s": {"a": {"300 K": [21, 22, 25, 75], "600 K": [24, 25, 27, 74], "900 K": [29, 29, 32, 73]}, "b": {"300 K": [17, 17, 15, 28], "600 K": [20, 20, 18, 28], "900 K": [23, 23, 21, 28]}, "c": {"300 K": [27, 27, 26, 76], "600 K": [27, 27, 27, 74], "900 K": [29, 29, 30, 74]}}, "undoped_seebeck_coefficient_microvolt_per_K": {"300 K": 3, "600 K": 1, "900 K": -7}, "undoped_seebeck_coefficient_with_scattering_by_density_of_states_microvolt_per_K": {"300 K": -20, "600 K": -37, "900 K": -49}, "undoped_seebeck_coefficient_by_axis_microvolt_per_K": {"a": {"300 K": -31, "600 K": -46, "900 K": -52}, "b": {"300 K": 39, "600 K": 67, "900 K": 81}, "c": {"300 K": 6, "600 K": -5, "900 K": -31}}, "undoped_conductivity_over_relaxation_time_1e18_per_ohm_m_s": {"300 K": 22, "600 K": 24, "900 K": 27}, "undoped_conductivity_over_relaxation_time_by_axis_1e18_per_ohm_m_s": {"a": {"300 K": 21, "600 K": 24, "900 K": 29}, "b": {"300 K": 17, "600 K": 20, "900 K": 23}, "c": {"300 K": 27, "600 K": 27, "900 K": 29}}, "undoped_carriers_of_each_sign_per_cm3": {"300 K": 1.3e+20, "600 K": 1.6e+20, "900 K": 2.2e+20}, "fermi_level_above_the_conduction_band_bottom_eV": {"300 K": [0.2, 0.2, 0.23, 0.56], "600 K": [0.21, 0.21, 0.24, 0.56], "900 K": [0.22, 0.23, 0.25, 0.55]}, "conductivity_mass_in_electron_masses": {"300 K": [0.29, 0.29, 0.32, 0.47], "600 K": [0.33, 0.33, 0.35, 0.48], "900 K": [0.37, 0.37, 0.38, 0.49]}, "seebeck_mass_in_electron_masses": {"300 K": [0.43, 0.43, 0.44, 0.61], "600 K": [0.47, 0.47, 0.49, 0.65], "900 K": [0.53, 0.53, 0.54, 0.67]}, "highest_power_factor_over_relaxation_time_1e10_W_per_m_K2_s": {"300 K": 3.6, "600 K": 10, "900 K": 18}, "doping_at_that_power_factor_per_cm3": {"300 K": 6e+20, "600 K": 7e+20, "900 K": 1e+21}, "seebeck_coefficient_at_that_power_factor_microvolt_per_K": {"300 K": -30, "600 K": -47, "900 K": -57}, "overlap_of_these_bands_eV": 0.34}, "ground_state": {"method": "r²SCAN", "program": "dft", "energy_above_hull_meV_per_atom": 0, "magnetic_order": "none"}, "notes_on_the_results": {"notes": ["The bands are r²SCAN's, corrected by a fit to HSE06's own levels at 66 k-points. Near the edges the fit misses a point that is left out of it by about 25 meV, on average.", "The bands have an overlap of 0.34 eV, against an overlap of 0.37 eV in r²SCAN with spin–orbit coupling. A narrow gap or an overlap can change much with the method, and these results with it. HSE06 was made self-consistent on a thin k-mesh, which can widen a narrow gap by about 0.05 eV.", "Within 0.3 eV of their bottom, the conduction bands have minima at a point near k = (0.05, 0.05, 0) (4 valleys) and at a point near k = (0, 0.12, 0.08) (4 valleys, 0.14 eV higher). Here k is in the reciprocal axes of the conventional cell. Near the valence band's top the fit misses one of HSE06's own levels by 26 meV. Near the conduction band's bottom the fit misses one of HSE06's own levels by 27 meV, so a valley there may be only the fit's, and the electrons' masses and coefficients may be well off. Valleys with a barrier of under 15 meV between them count as one.", "If the real crystal has a gap, even HSE06 may leave it too narrow or closed, since the structure was relaxed without one, which can move the bonds that set it.", "The undoped crystal's own electrons and holes change the coefficient by 10 μV/K or more up to 10²⁰ per cm³ at 300 K, up to 10²⁰ at 600 K and up to 10²⁰ at 900 K, and the second set's often at heavier doping and lower temperature too. Those values, of which some even have their sign reversed, hang on the overlap, and on giving electrons and holes the same relaxation time.", "The undoped values hang on the overlap, and the coefficient above all on the assumption that electrons and holes have the same relaxation time. At 300 and 600 K the two sets disagree even in its sign, so the bands alone don't settle it.", "The highest power factor is sought among the dopings of 10¹⁷ to 10²¹ per cm³ that give the coefficient the carriers' own sign, and leave the Fermi level within 0.5 eV of the overlap. At 300, 600 and 900 K its coefficient is under 100 μV/K in size, so the carriers' own conduction of heat would leave a poor thermoelectric."]}, "run_times": {"this_property": ["r²SCAN+SOC single point with band energies, 13 runs (12 atoms, 270 k-points): from 20 s (bands at 12 k-points) to 44 s (bands at 84 k-points) on 16 vCPUs (AMD EPYC), summing to 7.4 min.", "Gaussian-process model of a hybrid's correction to the bands, 5 runs: 2 to 4 s each on 4 vCPUs (AMD EPYC), summing to 14 s.", "HSE06+SOC single point with band energies, 8 runs (12 atoms, 30 k-points, light settings): from 4.4 min (bands at 6 k-points) to 9.0 min (bands at 9 k-points) on 16 vCPUs (AMD EPYC), summing to 46 min.", "BoltzTraP2, band interpolation and Boltzmann transport (12 atoms, 9 bands, 638 irreducible k-points): 23 s on 4 vCPUs (AMD EPYC).", "BoltzTraP2, band interpolation and search for valleys (12 atoms, 9 bands, 638 irreducible k-points): 20 s on 4 vCPUs (AMD EPYC).", "Together these used 14 vCPU-hours."]}}